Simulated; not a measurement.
{"formula": "Ca3SnO", "space_group": "Pm-3m", "property": "surface energy and band edges", "of": {"face": "(1 0 0)", "terminations": ["CaSn, with Ca2O at 2.41 Å beneath it as cut", "Ca2O, with CaSn at 2.41 Å beneath it as cut"]}, "method": {"name": "r²SCAN on a slab", "program": "dft"}, "notes": ["The cut breaks 17.2 Ca–Sn (3.41 Å) and 4.3 Ca–O (2.41 Å) bonds per nm², for the two new faces together.", "The slab's two sides differ, so its energy and stress are their means, and any pair of numbers is in the order of the terminations.", "The slab is bare and stoichiometric. A learned potential (PET-OMat) chose its cut.", "The values leave out spin–orbit coupling.", "The remaining notes are on the crystal's structure and ground state.", "With spin–orbit coupling a gap in r²SCAN is usually too narrow, so it needn't be nearer the real one than the gap without."], "caution": "Some of these results are doubtful; see the notes after them.", "values": {"mean_surface_energy_J_per_m2": null, "ionisation_energy_eV": null, "electron_affinity_eV": null}, "structure": {"cell": {"a": 4.817}, "sites": [["Ca", "3c", 0, 0.5, 0.5], ["Sn", "1a", 0, 0, 0], ["O", "1b", 0.5, 0.5, 0.5]], "relaxed_in": "r²SCAN", "starting_structure": "a measured one from the Crystallography Open Database", "slab": {"atoms": 25, "thickness_A": 24.1, "surface_cell": {"a": 4.82, "b": 4.82, "gamma": 90.0}}}, "ground_state": {"method": "r²SCAN", "program": "dft", "energy_above_hull_meV_per_atom": 0, "magnetic_order": "none"}, "notes_on_the_results": {"notes": ["As cut, the slab seems to have an electric field inside, from a polar cut or from charge that passes between its sides, and it wasn't relaxed. Another termination of this face needn't have one. Such a field tilts a slab's levels, and makes its energy depend on its thickness. So its figures are unreliable, and none is given as a value.", "The remaining notes are on the crystal's structure and ground state.", "In r²SCAN, a gap as narrow as this crystal's is often half the real one, or less."], "on_the_method": {"known_error": "None applies, since it gives no value."}}, "run_times": {"this_property": ["The learned potential PET-OMat, first guess at the structure, which DFT may not use (5 atoms): 10 s on 4 vCPUs (Intel Xeon).", "The learned potential PET-OMat, screening and relaxations of candidate slabs, 3 runs (at most 128 atoms): from 30 s (1 face) to 64 s (7 faces) on 16 vCPUs (Intel Xeon), summing to 2.1 min.", "r²SCAN single point, 10 runs: from 3 s (5 atoms, 252 k-points) to 77 s (30 atoms, 15 k-points, cell with vacuum) on 4 vCPUs (AMD EPYC), summing to 5.6 min.", "r²SCAN single point, 13 runs: from 16 s (10 atoms, 1,008 k-points) to 95 min (90 atoms, 36 k-points, cell with vacuum) on 16 vCPUs, summing to 2.0 h.", "r²SCAN relaxation in a fixed cell, 11 runs (cell with vacuum): from 2.2 min (25 atoms, 20 k-points, 6 steps) to 55 min (90 atoms, 16 k-points, 5 steps) on 16 vCPUs, summing to 2.3 h.", "HSE06 single point, 4 runs: from 9 s (5 atoms, 128 k-points) to 15 min (30 atoms, 15 k-points, cell with vacuum) on 16 vCPUs (AMD EPYC), summing to 37 min.", "HSE06 single point (60 atoms, 6 k-points, cell with vacuum): 47 min on 32 vCPUs (Intel Xeon).", "HSE06 single point with band energies, 4 runs (5 atoms, 128 k-points, bands at 2 k-points): 17 to 20 s each on 16 vCPUs (AMD EPYC), summing to 74 s.", "r²SCAN single point with band energies, 2 runs (5 atoms, bands at 1 k-point): 2 s (128 k-points) and 2 s (256 k-points) on 4 vCPUs (AMD EPYC).", "r²SCAN single point with band energies, 2 runs (cell with vacuum): 79 s (35 atoms, 30 k-points, bands at 22 k-points) and 1.9 h (90 atoms, 36 k-points, bands at 12 k-points) on 16 vCPUs (AMD EPYC).", "Together these used 136 vCPU-hours.", "These runs were for 5 cuts of its faces together."]}}